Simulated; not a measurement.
{"formula": "La2Ni3AuSn4", "space_group": "P-4m2", "property": "Bader charges", "method": {"name": "r²SCAN, with Bader's analysis of the density", "program": "our DFT code", "known_error": "In our tests on over 100 crystals, our DFT code's and VASP's mean charges of an element differed by 0.01 e in the median, and by about 0.3 e at most, in perchlorates, where our DFT code's match a calculation with all the electrons."}, "notes": ["Sites are numbered by element in the order of the structure's list, and are given only where an element's atoms differ by 0.05 e or more.", "A Bader charge is not an oxidation state: in a salt it's usually smaller, and in an alloy it also counts how the atoms share the space.", "Our own script averages the atoms' charges, and gives any maximum of the density on a bond between two like atoms of a non-metal or metalloid to those atoms.", "Electrons between the atoms, as in an electride, count as an atom's unless the density has a maximum there.", "The values leave out spin–orbit coupling."], "values": {"mean_charges_e": {"La": 1.54, "Ni": -0.57, "Au": -1.04, "Sn": -0.08}, "charges_of_unlike_sites_e": {"Ni1": -0.37, "Ni2": -0.67}, "mean_basin_volumes_Å3": {"La": 22.7, "Ni": 17.0, "Au": 24.2, "Sn": 22.8}}, "structure": {"cell": {"a": 4.509, "c": 10.424}, "sites": [["La", "2g", 0, 0.5, 0.2475], ["Ni", "1a", 0, 0, 0], ["Ni", "2g", 0, 0.5, 0.6193], ["Au", "1b", 0.5, 0.5, 0], ["Sn", "1c", 0.5, 0.5, 0.5], ["Sn", "1d", 0, 0, 0.5], ["Sn", "2g", 0, 0.5, 0.8598]], "relaxed_in": "r²SCAN", "starting_structure": "a calculated one from the Alexandria database"}, "ground_state": {"method": "r²SCAN", "program": "our DFT code", "energy_above_hull_meV_per_atom": 23, "magnetic_order": "none"}, "run_times": {"this_property": ["Our DFT code, r²SCAN single point with Bader charges (10 atoms, 432 k-points): 49 s on 4 vCPUs (AMD EPYC)."]}}